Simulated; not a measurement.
{"formula": "In3GaO6", "space_group": "Ia-3", "property": "pair of antisites", "of": {"defect": "Ga and In on each other's sites", "charge": 0}, "method": {"name": "r²SCAN supercell, relaxed in a fixed cell", "program": "dft", "known_error": "It wasn't checked against measurement; in seven tests a larger cell changed it by up to 0.34 eV, and may change it by more where the two atoms aren't neighbours or leave their sites."}, "notes": ["Two nearby atoms of unlike elements, from among Ga and In, were exchanged in a supercell of 80 atoms that repeats every 9.9 Å, and all atoms were relaxed in the fixed cell.", "Only the neutral defect was calculated, though in a crystal with a gap a charged one may cost less.", "The remaining notes are on the crystal's structure and ground state.", "The gap of an oxide of Zn, Cd, In or tetravalent Sn in r²SCAN is often half the real one."], "caution": "The crystal's structure or ground state is in some doubt; see the notes after the results.", "structure": {"cell": {"a": 9.935}, "sites": [["In", "24d", 0.2864, 0, 0.25], ["Ga", "8a", 0, 0, 0], ["O", "48e", 0.0868, 0.1331, 0.6291]], "relaxed_in": "r²SCAN", "starting_structure": "an ordered model of a disordered alloy, made by putting other elements into a structure from the Materials Project or the Crystallography Open Database and relaxing it with the learned potential PET-OMat"}, "values": {"energy_to_exchange_two_nearby_atoms_eV": -0.02}, "ground_state": {"method": "r²SCAN", "program": "dft", "energy_above_hull_meV_per_atom": 39, "magnetic_order": "none"}, "notes_on_the_results": {"notes": ["The pair is Ga–In (3.27 Å), whose exchange takes −0.02 eV. Since that is below zero, the crystal is lower with some atoms exchanged than in this order.", "The mean distance to the atoms that were nearest to each site goes from 2.03 to 2.18 Å with In on Ga's site (6 O) and from 2.18 to 2.05 Å with Ga on In's site (6 O).", "The crystal's gap in r²SCAN is 1.78 eV, and the swap leaves no level deep in it, and no free electrons or holes.", "A learned potential (PET-OMat) gave DFT its first guess, and found no other low minimum by pushing the atoms around this pair, leaving aside any in which it goes back.", "The remaining notes are on the crystal's structure and ground state.", "Another structure of this formula, one from Alexandria in space group R-3, lies 19 meV per atom below the crystal."]}, "run_times": {"this_property": ["The learned potential PET-OMat, relaxations of a supercell with an antisite pair (80 atoms, 1 defect position): 33 s on 16 vCPUs (AMD EPYC).", "r²SCAN relaxation in a fixed cell, 2 runs (80 atoms, 2×2×2 k-mesh, 4 steps): 29 to 38 s each on 16 vCPUs (AMD EPYC).", "r²SCAN single point, 3 runs (80 atoms): from 37 s (2×2×2 k-mesh, spin-polarised) to 61 s (3×3×3 k-mesh) on 16 vCPUs (AMD EPYC), summing to 2.4 min.", "r²SCAN single point, 2 runs (40 atoms): 16 s (16 k-points) and 27 s (54 k-points) on 4 vCPUs (AMD EPYC).", "Together these used 67 vCPU-minutes.", "Its runs, timed or not, include those on the perfect crystal."]}}